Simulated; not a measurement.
{"formula": "Zr2TiNbN", "space_group": "P4/mmm", "property": "Bader charges", "method": {"name": "r²SCAN, with Bader's analysis of the density", "program": "our DFT code", "known_error": "In our tests on over 100 crystals, our DFT code's and VASP's mean charges of an element differed by 0.01 e in the median, and by about 0.3 e at most, in perchlorates, where our DFT code's match a calculation with all the electrons."}, "notes": ["A Bader charge is not an oxidation state: in a salt it's usually smaller, and in an alloy it also counts how the atoms share the space.", "Our own script averages the atoms' charges, and gives any maximum of the density on a bond between two like atoms of a non-metal or metalloid to those atoms.", "Electrons between the atoms, as in an electride, count as an atom's unless the density has a maximum there."], "values": {"mean_charges_e": {"Zr": 1.08, "Ti": 0.98, "Nb": -1.16, "N": -1.98}, "mean_basin_volumes_Å3": {"Zr": 16.3, "Ti": 13.0, "Nb": 27.1, "N": 11.9}}, "structure": {"cell": {"a": 4.58, "c": 4.029}, "sites": [["Zr", "2e", 0, 0.5, 0.5], ["Ti", "1a", 0, 0, 0], ["Nb", "1c", 0.5, 0.5, 0], ["N", "1b", 0, 0, 0.5]], "relaxed_in": "r²SCAN", "starting_structure": "a calculated one from the Alexandria database"}, "ground_state": {"method": "r²SCAN", "program": "our DFT code", "energy_above_hull_meV_per_atom": 77, "magnetic_order": "none"}, "run_times": {"this_property": ["Our DFT code, r²SCAN single point with Bader charges (5 atoms, 1,008 k-points): 22 s on 4 vCPUs (Intel Xeon)."]}}